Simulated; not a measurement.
{"property": "core-level binding energies and their shifts (XPS)", "surface": "bare Al(111)", "species": "NO (nitric oxide), after a reaction on the surface. It is split into N (bonded to the surface's Al) and O (bonded to the surface's Al). Within the adsorbate 1 N–O bond opened.", "structure_from": "r²SCAN+rVV10 in our DFT code relaxed it, after a search with a learned potential. That search was for the whole adsorbate and met this product on the way, so other products may lie lower, and the barrier to it wasn't calculated. In that functional it lies at -7.28 eV from the clean slab and the free adsorbate.", "series": ["Core levels of the products of the adsorption of light diatomic gases on bare Al(111), changing the molecule", "Core levels of the products of the adsorption of NO on the close-packed faces of bare metals, changing the metal"], "slab": "The slab was cut from the bulk crystal, with 4 atomic layers. The lowest 2 are held at the bulk's places. Here its cell has 64 Al, N and O in all, on 1.10 nm², which makes 0.91 of the added species per nm².", "definition": "A binding energy is the energy that takes one electron out of that atom's core shell, with the other electrons relaxed and the nuclei held, as in the main line of an X-ray photoelectron spectrum (XPS). It counts from the Fermi level. For a shift from a gas, the clean face's work function is added. A shift is this line less the other, so that a positive one is a higher binding energy. Its initial-state part is the change in the depth of the shell's Kohn–Sham level without a hole, and its final-state part is the rest, which is negative where the hole is better screened. Satellites, multiplets and vibrations are left out.", "method": "Plane-wave PAW DFT in VASP 6.6.1, in r²SCAN, RPBE and PBEsol, all on that one structure, with a cutoff of 450 eV, real-space projectors, Gaussian smearing of 0.15 eV, a Γ-centred 3×3 mesh, and the Coulomb kernel cut off across the vacuum. The PAW files are Al_GW, N_GW and O. Each energy is the difference of two self-consistent total energies, with and without the hole (ΔSCF). The hole is spherical and has no spin, and the rest of the core is frozen. The runs have no spin. The electron goes to the Fermi level. Our own classical correction, for a charge and its mirror image with the calculated dipole, takes out the repulsion of the hole's periodic images. Charges are Bader's, from critic2, and count the hole's own. They're only a rough guide to a shift, since a hole makes its atom's basin swell, and the border between two atoms of one element moves easily. So a species' gain of Bader electrons overstates what the hole draws from the slab, most of all where its atom is bonded to the surface. A bond here is a distance within about 0.4 Å of the sum of two covalent radii.", "scale": "The calculation gives only differences, so each functional is made to match one measured line of each element, which no shift depends on: O 1s at 539.9 eV in H2O gas (as given by Ozaki et al., 2016); N 1s at 405.52 eV in NH3 gas (as given by Jana and Herbert, 2023); Al 2p3/2 at 72.7 eV from the Fermi level in aluminium (as given by Preobrajenski et al., 2021).", "known_errors": "Our lab check was on faces of metals, clean and with atoms or small molecules. r²SCAN missed 19 measured shifts of the substrate's own top atoms by 0.07 eV on average, or 20% of their mean size (RPBE by 0.06 eV and PBEsol by 0.06 eV), and by 0.1 at most, and had the right sign in 15 of the 15 of 0.2 eV or more. It missed 34 binding energies by 0.20 eV on average, or 0.05% (RPBE by 0.26 eV and PBEsol by 0.27 eV), and by 0.7 at most. In a change of those from one species or surface to another it missed by 0.29 eV, or 23% of the changes' mean size. That met our own marks. It had no case like this one, with such a species on this sort of substrate, so these values' errors may be larger. On the molecules by which we chose the PAW files, r²SCAN's shifts differed on average from those of all-electron PySCF, whose whole core relaxes, by 0.03 eV for O (2%; 8 molecules; 0.05 eV in the final-state part alone), 0.04 eV for N (1%; 8 molecules; 0.02 eV in the final-state part alone) and 0.15 eV for Al (6%; 6 molecules; 0.09 eV in the final-state part alone). In tests on Al, Cu or Ru, a line moved by 0.02 eV on average and 0.07 at most with the holes twice as far apart, at the same coverage (6 holes, in PBEsol); by 0.01 eV on average and 0.02 at most with a finer k-mesh (6 holes, in PBEsol); by 0.04 eV on average and 0.14 at most with a cutoff of 600 eV and exact projectors (6 holes, in r²SCAN). At the top of a tall species the holes' distance moved one by 0.11 eV. No thicker slab of a metal was tested. No shift of a surface species from a free molecule was checked against measurements, and such a one also has the error of the face's vacuum level. The lines are for this coverage, and include the field of the species in the other cells. In three PBEsol tests outside metals, a quarter of the coverage moved a line by 0.14 to 0.37 eV, or 14 to 27% of the species' change to the vacuum level. A line also depends on its structure: bonds 0.02 Å shorter moved one molecule's Hf 4f by 0.22 eV.", "substrate": {"about": "Its own lines are of a hole in a supercell of 64 atoms of the bulk crystal, at the slab's calculated lattice. The scales' crystals have lattices of their own, so even a pure metal's line can differ a little from the one that sets its scale.", "binding_energy_eV": {"Al 2p3/2": {"r²SCAN": 72.65, "RPBE": 72.64, "PBEsol": 72.64}}, "clean_face's_work_function_eV": {"r²SCAN": 4.07, "RPBE": 3.97, "PBEsol": 4.1}, "work_function_with_the_species_in_r²SCAN_eV": 4.15}, "lines": [{"line": "O 1s", "atom": "O1", "which_is": "O, bonded to 3 Al of the surface", "atoms_like_it_with_itself": 1, "bond_lengths_ang": {"surface Al": [1.82, 1.83, 1.83]}, "height_over_the_clean_face's_outermost_heavy_atom_ang": 0.8, "binding_energy_eV": {"r²SCAN": 530.95, "RPBE": 530.88, "PBEsol": 531.09}, "shifts": [{"from": "free H2O's O bonded to 2 H", "eV": {"r²SCAN": -4.88, "RPBE": -5.05, "PBEsol": -4.71}, "initial-state_part_in_r²SCAN_eV": 0.23, "final-state_part_in_r²SCAN_eV": -5.11}], "in_r²SCAN": {"bader_charge_without_and_with_the_hole_e": [-1.76, -1.07], "species'_gain_of_bader_electrons_with_the_hole": 0.33, "correction_for_the_hole's_images_already_included_eV": 0.0}}, {"line": "N 1s", "atom": "N2", "which_is": "N, bonded to 3 Al of the surface", "atoms_like_it_with_itself": 1, "bond_lengths_ang": {"surface Al": [1.82, 1.82, 1.83]}, "height_over_the_clean_face's_outermost_heavy_atom_ang": 0.9, "binding_energy_eV": {"r²SCAN": 395.52, "RPBE": 395.6, "PBEsol": 395.83}, "shifts": [{"from": "free NH3's N bonded to 3 H", "eV": {"r²SCAN": -5.93, "RPBE": -5.95, "PBEsol": -5.59}, "initial-state_part_in_r²SCAN_eV": -0.67, "final-state_part_in_r²SCAN_eV": -5.26}], "in_r²SCAN": {"bader_charge_without_and_with_the_hole_e": [-2.29, -1.78], "species'_gain_of_bader_electrons_with_the_hole": 0.5, "correction_for_the_hole's_images_already_included_eV": 0.0}}, {"line": "Al 2p3/2", "atom": "Al3", "which_is": "surface Al bonded to 7 Al, and to N and O of the species", "atoms_like_it_with_itself": 1, "bond_lengths_ang": {"Al": "2.77 to 3.01", "species N": [1.82], "species O": [1.83]}, "height_over_the_clean_face's_outermost_heavy_atom_ang": 0.3, "binding_energy_eV": {"r²SCAN": 73.17, "RPBE": 73.17, "PBEsol": 73.15}, "shifts": [{"from": "the substrate's own line", "eV": {"r²SCAN": 0.52, "RPBE": 0.52, "PBEsol": 0.51}, "initial-state_part_in_r²SCAN_eV": 0.07, "final-state_part_in_r²SCAN_eV": 0.45}], "in_r²SCAN": {"bader_charge_without_and_with_the_hole_e": [1.54, 0.83], "correction_for_the_hole's_images_already_included_eV": 0.0}}, {"line": "Al 2p3/2", "atom": "Al4", "which_is": "surface Al bonded to 9 Al, and to O of the species", "atoms_like_it_with_itself": 2, "bond_lengths_ang": {"Al": "2.76 to 2.99", "species O": [1.83]}, "height_over_the_clean_face's_outermost_heavy_atom_ang": 0.0, "binding_energy_eV": {"r²SCAN": 73.06, "RPBE": 73.06, "PBEsol": 73.07}, "shifts": [{"from": "the substrate's own line", "eV": {"r²SCAN": 0.41, "RPBE": 0.42, "PBEsol": 0.42}, "initial-state_part_in_r²SCAN_eV": 0.32, "final-state_part_in_r²SCAN_eV": 0.09}], "in_r²SCAN": {"bader_charge_without_and_with_the_hole_e": [0.64, -0.56], "correction_for_the_hole's_images_already_included_eV": 0.0}}, {"line": "Al 2p3/2", "atom": "Al5", "which_is": "surface Al bonded to 9 Al, and to N of the species", "atoms_like_it_with_itself": 2, "bond_lengths_ang": {"Al": "2.76 to 2.99", "species N": [1.83]}, "height_over_the_clean_face's_outermost_heavy_atom_ang": 0.1, "binding_energy_eV": {"r²SCAN": 72.67, "RPBE": 72.7, "PBEsol": 72.71}, "shifts": [{"from": "the substrate's own line", "eV": {"r²SCAN": 0.02, "RPBE": 0.05, "PBEsol": 0.06}, "initial-state_part_in_r²SCAN_eV": -0.16, "final-state_part_in_r²SCAN_eV": 0.18}], "in_r²SCAN": {"bader_charge_without_and_with_the_hole_e": [0.9, -0.28], "range_of_the_like_atoms'_initial-state_shifts_from_this_one_eV": [0.0, 0.05], "correction_for_the_hole's_images_already_included_eV": 0.0}}], "agreement_of_the_functionals": {"shifts_whose_sign_they_agree_on": 4, "shifts_whose_sign_they_disagree_on": 0, "other_shifts_within_0.1_eV_of_zero_in_one_or_more": 1, "their_mean_span": "0.16 eV, or 7% of the shifts' mean size"}, "clean_face's_top_atoms'_binding_energies_in_r²SCAN_eV": ["Al bonded to 9 Al, 0.0 Å deep: 72.58", "Al bonded to 12 Al, 2.3 Å deep: 72.63"], "structure": {"about": "In Å, with z along the outward normal. The atoms with lines are numbered, and the rest of the species and the slab's nearest atoms follow.", "cell_ang": [[11.281, 0.0, 0.0], [-5.641, 9.77, 0.0], [0.0, 0.0, 18.0]], "atoms": ["O1 0.00 0.00 0.00", "N2 -2.94 0.00 0.03", "Al3 -1.48 0.94 -0.50", "Al4 -0.03 -1.65 -0.79", "Al5 -2.93 -1.67 -0.72", "Al 1.41 0.87 -0.77", "Al -4.38 0.85 -0.70", "Al 1.32 -4.06 -0.81", "Al -4.31 -4.05 -0.80", "Al -0.09 3.31 -0.85", "Al -1.48 -4.03 -0.78", "Al 2.78 -1.64 -0.87", "Al -2.93 3.34 -0.88", "Al -0.07 -3.25 -3.14", "Al 1.34 -0.81 -3.14", "Al -2.90 -3.22 -3.12", "Al -5.78 -1.64 -0.90", "Al -1.50 -0.80 -3.11", "Al -4.33 -0.78 -3.13", "Al -0.12 1.62 -3.09", "Al -2.91 1.64 -3.11"]}, "run_times": ["the ground state of a slab in VASP, in PBEsol and then RPBE and then r²SCAN (66 atoms): 418 s on 16 vCPUs (AMD EPYC).", "a core hole of a slab in VASP, in PBEsol and then RPBE and then r²SCAN, 5 runs (66 atoms): 361 to 562 s each on 16 vCPUs (AMD EPYC, Intel Xeon)."]}